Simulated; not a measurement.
{"formula": "C6H14Cl6N2Pt", "space_group": "R-3m", "property": "electric field gradients and quadrupole couplings", "method": {"name": "r²SCAN+rVV10", "program": "dft", "known_error": "In our tests on 74 crystals, 83 quadrupole couplings of various elements lay typically 10% from the measured ones, and within 25% four times in five, though small ones can be far off."}, "notes": ["The gradients are for atoms at rest. Vzz is the tensor's principal value of largest size. A coupling is the size of eQVzz/h, for the isotope's tabulated quadrupole moment Q (Stone, IAEA, INDC(NDS)-0833, 2021). A site's number counts its element's sites in the structure's order.", "Spin–orbit coupling is left out, which can move the gradients at and beside Pt. In our tests it moved some heavy elements' by next to nothing, and Bi's in Bi₂Se₃ by over half.", "Our tests had no ²H, and no ¹⁴N in a molecule. Where water or a CH₃, NH₃ or NH₄ group turns, a measured coupling is an average, and can be far smaller.", "The remaining notes are on the crystal's structure and ground state.", "In a crystal of molecules, the gap in r²SCAN+rVV10 was typically 35 to 45% narrower than by G₀W₀ in our tests.", "With spin–orbit coupling a gap in r²SCAN+rVV10 is usually too narrow, so it needn't be nearer the real one than the gap without."], "caution": "Some of these results are doubtful; see the notes after them.", "structure": {"cell": {"a": 10.186, "c": 21.113}, "sites": [["N", "6c", 0, 0, 0.1894], ["N", "6c", 0, 0, 0.3068], ["H", "6c", 0, 0, 0.1405], ["H", "6c", 0, 0, 0.3556], ["H", "36i", 0.0216, 0.2163, 0.6961], ["H", "36i", 0.0193, 0.2141, 0.8074], ["Pt", "3a", 0, 0, 0], ["Pt", "3b", 0, 0, 0.5], ["C", "18h", 0.0804, 0.9196, 0.7882], ["C", "18h", 0.0805, 0.9195, 0.7157], ["Cl", "18h", 0.1074, 0.8926, 0.0645], ["Cl", "18h", 0.1068, 0.8932, 0.4352]], "relaxed_in": "r²SCAN+rVV10", "starting_structure": "a measured one from the Crystallography Open Database"}, "values": {"sites": {"N1": {"Vzz_1e21_V_per_m2": -2.02, "asymmetry": 0.0, "isotope": "14N", "quadrupole_coupling_size_MHz": 0.999, "highest_NQR_line_MHz": 0.749}, "N2": {"Vzz_1e21_V_per_m2": -1.81, "asymmetry": 0.0, "isotope": "14N", "quadrupole_coupling_size_MHz": 0.892, "highest_NQR_line_MHz": 0.669}, "H1": {"Vzz_1e21_V_per_m2": 2.81, "asymmetry": 0.0, "isotope": "2H", "quadrupole_coupling_size_MHz": 0.194, "highest_NQR_line_MHz": 0.146}, "H2": {"Vzz_1e21_V_per_m2": 2.87, "asymmetry": 0.0, "isotope": "2H", "quadrupole_coupling_size_MHz": 0.198, "highest_NQR_line_MHz": 0.149}, "H3": {"Vzz_1e21_V_per_m2": 2.68, "asymmetry": 0.07, "isotope": "2H", "quadrupole_coupling_size_MHz": 0.185, "highest_NQR_line_MHz": 0.142}, "H4": {"Vzz_1e21_V_per_m2": 2.63, "asymmetry": 0.06, "isotope": "2H", "quadrupole_coupling_size_MHz": 0.181, "highest_NQR_line_MHz": 0.139}, "Pt1": {"Vzz_1e21_V_per_m2": null}, "Pt2": {"Vzz_1e21_V_per_m2": null}, "C1": {"Vzz_1e21_V_per_m2": 3.96, "asymmetry": 0.5}, "C2": {"Vzz_1e21_V_per_m2": 3.98, "asymmetry": 0.42}, "Cl1": {"Vzz_1e21_V_per_m2": 26.5, "asymmetry": 0.05, "Vzz_axis": "towards a neighbouring Pt", "isotope": "35Cl", "quadrupole_coupling_size_MHz": 52.4, "highest_NQR_line_MHz": 26.2}, "Cl2": {"Vzz_1e21_V_per_m2": 27.9, "asymmetry": 0.13, "Vzz_axis": "towards a neighbouring Pt", "isotope": "35Cl", "quadrupole_coupling_size_MHz": 55.2, "highest_NQR_line_MHz": 27.7}}}, "ground_state": {"method": "r²SCAN+rVV10", "program": "dft", "energy_above_hull_meV_per_atom": 128, "magnetic_order": "none"}, "notes_on_the_results": {"notes": ["In 10²¹ V/m², Vzz comes out as +1.11 (asymmetry 0.00) at Pt1 and +0.91 (asymmetry 0.00) at Pt2. That isn't given as a value, since it's what is left of large parts that cancel, on which our codes have disagreed.", "By Löwdin's projections, Cl1's p orbital along the axis of Vzz holds 1.53 electrons, and the two across it 1.96 each on average; Cl2's p orbital along the axis of Vzz holds 1.52 electrons, and the two across it 1.96 each on average. These counts move charge from anions to cations, so they compare only between sites with like neighbours, and to about 0.03 electron. In our tests such counts followed large changes of a gradient, but not always those of about 10%."]}, "run_times": {"this_property": ["r²SCAN+rVV10 single point with electric field gradients (58 atoms, 4×4×4 k-mesh): 10 s on 16 vCPUs (AMD EPYC).", "r²SCAN+rVV10 single point (58 atoms, 4×4×4 k-mesh): 45 s on 16 vCPUs (Intel Xeon).", "Together these used 15 vCPU-minutes."]}}